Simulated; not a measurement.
{"fragment": "cyclo[C(CH3)CH2CH2CH2CH]", "formula": "C6H10", "face": "HfN(100)", "about": "Part of a network of reactions for the thermal atomic layer deposition of HfN on itself. The slab was cut from the crystal at rev-vdW-DF2's lattice (a = 4.529 Å), and is 6.9 Å thick, with its lowest 50% of atoms held and Hf and N outermost. In rev-vdW-DF2 it had the lowest surface energy of 6 endings with the film's own formula, of 6 low-index faces that aren't polar, each in its smallest cell. In rev-vdW-DF2's tests of this slab with Cl, CO and an adatom, a finer k-mesh than the energies' moved an energy of adsorption by up to 0.02 eV (1.1%), a wider cell (where the site was the same) by 0.01 eV (0.6%), and more held layers by 0.07 eV (3.0%), where the percentages are of those energies' mean size. Its low work function can bring the program's warning of density in the vacuum, but 7.5 Å more vacuum moved the energies of NH₃, NH₂ and Br by at most 0.001 eV (0.1% of their binding). Vibrations are taken on a rigid slab, so by the reduced mass the stretch of a bond to one of its N, other than H's, can be a quarter or more too low.", "method": "Plane-wave PAW DFT. rev-vdW-DF2 made the structures and vibrations, from starts that learned potentials proposed, and r²SCAN+rVV10, optB88-vdW and RPBE are single points on those structures. optB88-vdW is close kin to rev-vdW-DF2, so their agreement shows little, and RPBE has no dispersion, so it binds large fragments too weakly. A star marks what is adsorbed. Each fragment is alone in its cell on a clean face, where a film that grows is crowded and rough. Energies are electronic, with no zero-point energy unless they say so. The slab is Hf40N40, with its lowest 40 atoms held, in a cell of 1.03 nm² by 25 Å, with a dipole correction. Its k-mesh is 2×2 shifted for structures and 3×3 for energies, which are extrapolated from a Gaussian smearing of 0.2 eV. Each energy had a search for lower electronic states. rev-vdW-DF2's also tested for a magnet, and the other methods have spin only where it found one. Free molecules and solids were relaxed in rev-vdW-DF2 too, in cells and meshes of their own, and each method has one cutoff for them and the slab. Atoms count as bonded within 1.22 times the sum of their covalent radii plus 0.1 Å, and hollows of different stacking aren't told apart. Wavenumbers are with the slab held still, so by the reduced mass the stretch of a bond to one of its atoms is too low, by up to about half where that atom is much the lighter.", "search": "The learned potential PET-MAD relaxed 112 starts, which were made by docking it at random sites. It then tried 96 changes to the lowest. Another learned potential relaxed 144 more starts. DFT relaxed 5 of the proposed structures.", "known_errors": ["Against 9 binding energies of H, O and small molecules on Ru, Rh and Ir, derived from measurements, the mean absolute error was 0.33 eV (29% of the mean size) in rev-vdW-DF2, 0.49 (43%) in r²SCAN+rVV10, 0.33 (29%) in optB88-vdW and 0.29 (25%) in RPBE. In rev-vdW-DF2, all of them were too strong. RPBE's error is mostly that of NH₃ and two alkanes, which it binds too weakly or not at all. In rev-vdW-DF2, 7 differences between them of over 0.2 eV (0.61 on average) were 25% off, and 100% had the right sign. So rev-vdW-DF2 missed our pass mark (0.2 eV and 25%, with differences under 50% off and 85% right in sign). Trends between faces are barely tested. No measured case had a halogen, a precursor or a large ligand, or was on Mo or a compound.", "A random 75 early fragments were searched again, about three times as hard and from another seed. In rev-vdW-DF2 that found a state over 0.1 eV lower (3% of a mean formation energy) in 6 of them, by at most 0.8 eV. The larger ones among them had had about 50 to 65 starts on PET-MAD, where later ones have 112."], "adsorption_energy_eV": {"reaction": "cyclo[C(CH3)CH2CH2CH2CH](g) → cyclo[C(CH3)CH2CH2CH2CH]*", "rev-vdW-DF2": -1.02, "r²SCAN+rVV10": -1.51, "optB88-vdW": -1.25, "RPBE": 0.14, "range": "1.65 eV, 168% of their mean size (0.49 eV without RPBE)", "signs": "differ, but only by RPBE's"}, "formation_energy_eV": {"reaction": "6 CH4(g) → cyclo[C(CH3)CH2CH2CH2CH]* + 7 H2(g)", "rev-vdW-DF2": 4.23, "r²SCAN+rVV10": 4.43, "optB88-vdW": 4.0, "RPBE": 6.11, "range": "2.11 eV, 45% of their mean size (0.43 eV without RPBE)", "signs": "agree"}, "desorption": {"about": "Whole, by detailed balance with an ideal gas, assuming that every collision sticks with no barrier, on 15 sites a nm². It may react sooner. The adsorbate's atoms vibrate harmonically on a rigid slab, with imaginary modes and those under 50 cm⁻¹ raised to that, which understates the entropy of what is loosely bound.", "°C": [200, 300, 400], "rev-vdW-DF2_zero_point_change_on_adsorbing_eV": -0.08, "free_energy_of_adsorption_at_10_Pa_eV": {"rev-vdW-DF2": [0.28, 0.56, 0.84], "r²SCAN+rVV10": [-0.22, 0.07, 0.35], "optB88-vdW": [0.05, 0.33, 0.61]}, "log10_rate_constant_per_s": {"rev-vdW-DF2": [6.9, 8.9, 10.2], "r²SCAN+rVV10": [1.6, 4.5, 6.5], "optB88-vdW": [4.5, 6.8, 8.5], "range": [5.3, 4.4, 3.7]}, "unbound_at_this_structure_or_too_weakly_bound_for_a_rate_in": ["RPBE"]}, "in_rev-vdW-DF2": {"bonded": "C to 1 Hf (×2)", "bonds_to_the_slab_Å": {"C5–Hf(s)": [2.33], "C6–Hf(s)": [2.3]}, "own_bonds_Å": {"C1–C5": 1.54, "C5–C6": 1.59, "C6–C8": 1.54, "C8–C11": 1.53, "C5–C14": 1.55, "C11–C14": 1.53}, "bader_charge_e": -1.14, "bader_charges_e": {"C1": 0.01, "C5": -0.34, "C6": -0.41, "C8": 0.05, "C11": 0.04, "C14": 0.04}, "work_function_eV": {"clean": 2.87, "with_it": 3.28}, "d_band_centre_of_the_bonded_atoms_when_clean_eV": 1.44, "largest_move_of_a_slab_atom_Å": 0.23, "wavenumbers_cm-1": "66 96 103 166 172 183 260 270 309 406 463 554 663 747 788 819 868 894 899 948 963 983 1007 1029 1083 1123 1135 1192 1225 1233 1236 1264 1328 1365 1377 1416 1428 1434 2579 2617 2823 2832 2876 2925 2931 2944 2958 2968", "poses_and_their_eV_above_it_on_the_structures_mesh": [["C to 1 Hf (×2)", 0.0], ["C to 1 Hf; C to 2 Hf", 0.03], ["C to 1 Hf", 0.26]], "structure_Å": "C1 0.00 0.00 3.09; H2 -0.37 -0.08 4.14; H3 -0.07 -1.02 2.67; H4 1.07 0.27 3.14; C5 -0.82 0.99 2.25; C6 -2.35 0.56 2.24; H7 -2.46 -0.33 2.90; C8 -3.12 1.71 2.91; H9 -3.50 2.47 2.17; H10 -4.02 1.38 3.46; C11 -2.09 2.44 3.79; H12 -2.39 3.46 4.08; H13 -1.93 1.86 4.72; C14 -0.83 2.38 2.93; H15 -0.90 3.22 2.18; H16 0.11 2.59 3.48; Hf(s) 0.02 1.06 0.08; Hf(s) -3.00 0.04 0.09"}, "run_times": ["a search for a fragment's poses with the learned potential PET-MAD (96 atoms): 1,140 s on 16 vCPUs (Intel Xeon).", "relaxations with a learned potential, and not DFT (96 atoms): 23 s on one shared H100.", "rev-vdW-DF2 relaxation of a slab, 6 runs (80 to 96 atoms): 41 to 272 s each on 16 vCPUs (AMD EPYC, Intel Xeon).", "rev-vdW-DF2 single point on a slab, with a search for lower electronic states, 4 runs (80 to 96 atoms): 50 to 1,565 s each on 16 vCPUs (AMD EPYC, Intel Xeon).", "r²SCAN+rVV10 single point on a slab, with a search for lower electronic states, 2 runs (80 to 96 atoms): 185 to 425 s each on 16 vCPUs (AMD EPYC, Intel Xeon).", "optB88-vdW single point on a slab, with a search for lower electronic states, 2 runs (80 to 96 atoms): 68 to 125 s each on 16 vCPUs (AMD EPYC, Intel Xeon).", "RPBE single point on a slab, with a search for lower electronic states, 2 runs (80 to 96 atoms): 60 to 102 s each on 16 vCPUs (AMD EPYC, Intel Xeon).", "rev-vdW-DF2 force constants of an adsorbate by finite differences in the DFT code, 3 runs (96 atoms): 625 to 1,188 s each on 16 vCPUs (AMD EPYC, Intel Xeon)."]}